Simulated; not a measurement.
{"formula": "Rb2Li2RhO4", "space_group": "C2/m", "property": "magnetic ground state among collinear orders", "method": {"name": "r²SCAN", "program": "dft", "known_error": "On insulators without a U in our tests, it told rightly whether a magnet has a net moment or is an antiferromagnet in 124 of 135, missed measured ordered moments by 0.4 μB on average, and gave an order to 9 of 22 that really have none. Its competing phases and elements may have used any of our builds. Put on one zero, their energies agreed within 0.13 meV per atom in nine of ten, but about one magnetic run in fifty ended in another state."}, "notes": ["The moments are spins alone, and a site's is that within a sphere whose radius is about 0.4 of its atom's shortest bond. That holds only a third to three quarters of a 4d or 5d ion's spin.", "A label such as O1 counts that element's sites, in the structure's order."], "caution": "Some of these results are doubtful; see the notes after them.", "values": {"magnetic_order": "ferromagnetic", "kind_of_order_is_decided_in_this_method": false, "net_moment_μB_per_formula_unit": 1.0, "magnetisation_T": 0.1, "site_moments_μB": {"Rh": 0.55, "O1": 0.08, "O2": 0.06}, "list_of_orders": [{"order": "parallel spins", "energy_meV_per_magnetic_atom": 0}, {"order": "spins opposed in none of the Rh–Rh pairs at 3.28 Å, all at 6.16 Å and none at 6.18 Å", "energy_meV_per_magnetic_atom": 0.1}, {"order": "spins opposed in half of the Rh–Rh pairs at 3.28 Å, all at 6.16 Å and 3/4 at 6.18 Å", "energy_meV_per_magnetic_atom": 10.1}, {"order": "spins opposed in half of the Rh–Rh pairs at 3.28 Å, none at 6.16 Å and 3/4 at 6.18 Å", "energy_meV_per_magnetic_atom": 10.6}, {"order": "spins opposed in all of the Rh–Rh pairs at 3.28 Å, all at 6.16 Å and half at 6.18 Å", "energy_meV_per_magnetic_atom": 22}]}, "structure": {"cell": {"a": 11.933, "b": 3.285, "c": 6.171, "beta": 107.82}, "sites": [["Rb", "4i", 0.1381, 0, 0.5571], ["Li", "4i", 0.3246, 0, 0.0048], ["Rh", "2a", 0, 0, 0], ["O", "4i", 0.1794, 0, 0.1304], ["O", "4i", 0.4851, 0, 0.1952]], "relaxed_in": "r²SCAN", "starting_structure": "a calculated one from the Alexandria database"}, "ground_state": {"method": "r²SCAN", "program": "dft", "energy_above_hull_meV_per_atom": 5}, "notes_on_the_results": {"notes": ["By their coarse meshes of k-points, the list's energies can be several meV off.", "The magnetic order is undecided, since an order that lay near or below parallel spins in rougher runs has no final run on this structure. The values are for the lowest that has one.", "This is the lowest state found from nine collinear starts. The list's distances and energies, per Rh, are from rougher runs with fewer k-points, on the structure to which parallel spins first relaxed. With the two compared states relaxed and with the full k-points, the best other state of short period (spins opposed in all of the pairs at 3.28 Å, all at 6.16 Å and half at 6.18 Å) lies 13.6 meV per Rh higher. An order that turns over less often, as with two layers up and two down, or unevenly, as with one spin in four, lies closer to parallel spins, at +5.6 meV per Rh with the full k-points, but isn't counted as the best other state. At least one more order whose period is longer than the shortest in its direction lies closer too, and isn't counted either. The list leaves out further states, from +11.5 up.", "Parallel spins gain 15.6 meV per Rh by a distortion that changes the crystal's symmetry, to which an opposed order led.", "A distortion to a lower symmetry strains the crystal by up to 0.8% and shifts atoms by up to 0.02 Å, which is averaged out in the structure that is given. Before that averaging, Rh has 6 O (2 at 2.04, 2 at 2.05 and 2 at 2.11 Å).", "Another order, which lay 0.1 meV per Rh above parallel spins in the rougher runs, has no final run on this state's structure. So their lead may be smaller.", "Without a U, the gap in r²SCAN of a compound with moments on an open d shell can be several times too narrow.", "The ground state leaves out spin–orbit coupling, which is strong on Rh, and can change or remove the moments, and with them the order and any gap."]}}